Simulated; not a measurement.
{"series": "Core levels after adsorption of C2H4 on the bare (100) faces of group IV", "what_changes": "the crystal", "about": "These values are gathered from the members' own records, and the series may have further members that aren't given here. A pair of members is compared in the methods that have both. The methods disagree on it if two put it in opposite orders, each by more than any stated margin, and it's otherwise too close to tell if one is within that margin. Signs are counted likewise. A percentage is null where the mean size is within the margin. Agreement between methods doesn't show that they're right.", "quantities": [{"quantity": "C 1s binding energy from the clean face's vacuum level, in eV", "methods_and_checks": ["Plane-wave PAW DFT in VASP 6.6.1, as the difference of total energies with and without a core hole, corrected on a surface for the hole's periodic images. Each functional takes the same structure, which r²SCAN+rVV10 in our DFT code relaxed, mostly from a learned potential's proposal. Each element's binding energies are tied to one measured line, so the functionals' agreement on their size shows little, and it's their changes between members that test them. The runs have a frozen core, and on our test molecules r²SCAN's 2p shifts of Al, Si, P and S were on average 6 to 7% larger than all-electron PySCF's, by up to 0.6 eV, and some metals' were off by as large a share or more. A small shift whose initial- and final-state parts nearly cancel can be off by a larger one. A member with unlike atoms of an element gives the sort that its note names. Unless the quantity names an element, that atom can be of another element from one member to the next, as the one that binds comes first. Outside metals each face has its own zero, its vacuum level, so a change of binding energy between faces includes that of their potentials, and spectra wouldn't show it as it stands. Members can differ in their site and coverage, and their own records have the known errors."], "members": [{"member": "bare Si(100), with buckled dimers (p(2×2))", "note": "1s of C in C2H4, bonded to 2 H and C, and to Si of the surface", "r²SCAN": 288.86, "HSE06": 288.87, "PBEsol": 288.93}, {"member": "bare Si₀.₅Ge₀.₅(100), with buckled dimers (p(2×2))", "note": "1s of C in C2H4, bonded to 2 H and C, and to Si of the surface", "r²SCAN": 288.74, "HSE06": 288.73, "PBEsol": 288.8}, {"member": "bare Ge(100), with buckled dimers (p(2×2))", "note": "1s of C in C2H4, bonded to 2 H and C, and to Ge of the surface", "r²SCAN": 288.55, "HSE06": 288.54, "PBEsol": 288.62}], "agreement": {"margin": 0.1, "all methods": {"on_each_member's_sign": {"agree": 3, "disagree": 0}, "on_each_pair's_order": {"agree": 3, "disagree": 0}}, "HSE06 against r²SCAN": {"on_each_member's_sign": {"agree": 3, "disagree": 0}, "on_each_pair's_order": {"agree": 3, "disagree": 0}, "mean_difference": -0.00333, "mean_absolute_difference_as_percent_of_the_mean_size": 0.0, "mean_absolute_difference_in_changes_between_members_as_percent_of_their_mean_size": 6.5}, "PBEsol against r²SCAN": {"on_each_member's_sign": {"agree": 3, "disagree": 0}, "on_each_pair's_order": {"agree": 3, "disagree": 0}, "mean_difference": 0.0667, "mean_absolute_difference_as_percent_of_the_mean_size": 0.0, "mean_absolute_difference_in_changes_between_members_as_percent_of_their_mean_size": 3.2}}}, {"quantity": "shift from free C2H4's C bonded to 2 H and C, in eV", "methods_and_checks": ["Plane-wave PAW DFT in VASP 6.6.1, as the difference of total energies with and without a core hole, corrected on a surface for the hole's periodic images. Each functional takes the same structure, which r²SCAN+rVV10 in our DFT code relaxed, mostly from a learned potential's proposal. Each element's binding energies are tied to one measured line, so the functionals' agreement on their size shows little, and it's their changes between members that test them. The runs have a frozen core, and on our test molecules r²SCAN's 2p shifts of Al, Si, P and S were on average 6 to 7% larger than all-electron PySCF's, by up to 0.6 eV, and some metals' were off by as large a share or more. A small shift whose initial- and final-state parts nearly cancel can be off by a larger one. A member with unlike atoms of an element gives the sort that its note names. Unless the quantity names an element, that atom can be of another element from one member to the next, as the one that binds comes first. Outside metals each face has its own zero, its vacuum level, so a change of binding energy between faces includes that of their potentials, and spectra wouldn't show it as it stands. Members can differ in their site and coverage, and their own records have the known errors."], "members": [{"member": "bare Si(100), with buckled dimers (p(2×2))", "note": "1s of C in C2H4, bonded to 2 H and C, and to Si of the surface; counted from free C2H4's C bonded to 2 H and C", "r²SCAN": -1.97, "HSE06": -1.98, "PBEsol": -2.0}, {"member": "bare Si₀.₅Ge₀.₅(100), with buckled dimers (p(2×2))", "note": "1s of C in C2H4, bonded to 2 H and C, and to Si of the surface; counted from free C2H4's C bonded to 2 H and C", "r²SCAN": -2.09, "HSE06": -2.12, "PBEsol": -2.13}, {"member": "bare Ge(100), with buckled dimers (p(2×2))", "note": "1s of C in C2H4, bonded to 2 H and C, and to Ge of the surface; counted from free C2H4's C bonded to 2 H and C", "r²SCAN": -2.29, "HSE06": -2.31, "PBEsol": -2.31}], "agreement": {"margin": 0.1, "all methods": {"on_each_member's_sign": {"agree": 3, "disagree": 0}, "on_each_pair's_order": {"agree": 3, "disagree": 0}}, "HSE06 against r²SCAN": {"on_each_member's_sign": {"agree": 3, "disagree": 0}, "on_each_pair's_order": {"agree": 3, "disagree": 0}, "mean_difference": -0.02, "mean_absolute_difference_as_percent_of_the_mean_size": 0.9, "mean_absolute_difference_in_changes_between_members_as_percent_of_their_mean_size": 6.3}, "PBEsol against r²SCAN": {"on_each_member's_sign": {"agree": 3, "disagree": 0}, "on_each_pair's_order": {"agree": 3, "disagree": 0}, "mean_difference": -0.03, "mean_absolute_difference_as_percent_of_the_mean_size": 1.4, "mean_absolute_difference_in_changes_between_members_as_percent_of_their_mean_size": 6.3}}}, {"quantity": "shift from the substrate's own line, of a surface atom that the species has changed, in eV", "methods_and_checks": ["Plane-wave PAW DFT in VASP 6.6.1, as the difference of total energies with and without a core hole, corrected on a surface for the hole's periodic images. Each functional takes the same structure, which r²SCAN+rVV10 in our DFT code relaxed, mostly from a learned potential's proposal. Each element's binding energies are tied to one measured line, so the functionals' agreement on their size shows little, and it's their changes between members that test them. The runs have a frozen core, and on our test molecules r²SCAN's 2p shifts of Al, Si, P and S were on average 6 to 7% larger than all-electron PySCF's, by up to 0.6 eV, and some metals' were off by as large a share or more. A small shift whose initial- and final-state parts nearly cancel can be off by a larger one. A member with unlike atoms of an element gives the sort that its note names. Unless the quantity names an element, that atom can be of another element from one member to the next, as the one that binds comes first. Outside metals each face has its own zero, its vacuum level, so a change of binding energy between faces includes that of their potentials, and spectra wouldn't show it as it stands. Members can differ in their site and coverage, and their own records have the known errors."], "members": [{"member": "bare Si(100), with buckled dimers (p(2×2))", "note": "2p3/2 of surface Si bonded to 3 Si, and to C of the species", "r²SCAN": -0.22, "HSE06": -0.23, "PBEsol": -0.2}, {"member": "bare Si₀.₅Ge₀.₅(100), with buckled dimers (p(2×2))", "note": "2p3/2 of surface Si bonded to Si and 2 Ge, and to C of the species", "r²SCAN": -0.23, "HSE06": -0.23, "PBEsol": -0.21}, {"member": "bare Ge(100), with buckled dimers (p(2×2))", "note": "3d5/2 of surface Ge bonded to 3 Ge, and to C of the species", "r²SCAN": -0.32, "HSE06": -0.32, "PBEsol": -0.29}], "agreement": {"margin": 0.1, "all methods": {"on_each_member's_sign": {"agree": 3, "disagree": 0}, "on_each_pair's_order": {"agree": 0, "disagree": 0, "too_close_to_tell": 3}}, "HSE06 against r²SCAN": {"on_each_member's_sign": {"agree": 3, "disagree": 0}, "on_each_pair's_order": {"agree": 0, "disagree": 0, "too_close_to_tell": 3}, "mean_difference": -0.00333, "mean_absolute_difference_as_percent_of_the_mean_size": 1.3, "mean_absolute_difference_in_changes_between_members_as_percent_of_their_mean_size": null}, "PBEsol against r²SCAN": {"on_each_member's_sign": {"agree": 3, "disagree": 0}, "on_each_pair's_order": {"agree": 0, "disagree": 0, "too_close_to_tell": 3}, "mean_difference": 0.0233, "mean_absolute_difference_as_percent_of_the_mean_size": 9.1, "mean_absolute_difference_in_changes_between_members_as_percent_of_their_mean_size": null}}}]}